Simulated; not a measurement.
{"formula": "BaPdAs", "space_group": "P6_3/mmc", "property": "plasma frequency and Fermi velocity", "method": {"name": "r²SCAN+rVV10", "program": "The DFT code and BoltzTraP2 26.3.1", "known_error": "In our tests on 28 metals, its plasma frequencies missed the measured ones by 13% in the median and were mostly too high, most of all in the magnets Fe and FeSn, at 1.7 and 2.6 times the measured."}, "notes": ["BoltzTraP2 interpolated the bands from 728 irreducible k-points. The sums over the Fermi surface are at 300 K, without spin–orbit coupling. The plasma frequency is Drude's, unscreened. All electrons are taken to have one mean free path λ, which isn't calculated. Correlations that make electrons heavier are left out."], "structure": {"cell": {"a": 4.343, "c": 9.465}, "sites": [["Ba", "2a", 0, 0, 0], ["Pd", "2c", "1/3", "2/3", 0.25], ["As", "2d", "1/3", "2/3", 0.75]], "relaxed_in": "r²SCAN+rVV10", "starting_structure": "a calculated one from the Alexandria database"}, "values": {"plasma_frequency_eV": 4.32, "rms_fermi_velocity_1e5_m_per_s": 5.49, "resistivity_times_mean_free_path_1e-16_ohm_m2": 17.6, "lowest_plasma_frequency_eV": 1.17, "highest_plasma_frequency_eV": 5.23, "resistivity_times_mean_free_path_along_best_axis_1e-16_ohm_m2": 12.4, "resistivity_times_mean_free_path_along_worst_axis_1e-16_ohm_m2": 111}, "ground_state": {"method": "r²SCAN+rVV10", "program": "dft", "energy_above_hull_meV_per_atom": 0, "magnetic_order": "none"}, "notes_on_the_results": {"notes": ["The plasma frequency is 5.23 eV in the ab plane and 1.17 along c, with a root mean square of 4.32. On their own k-mesh, these sums have 0.61 states per eV and atom at the Fermi level.", "The resistivity times λ is 12.4 × 10⁻¹⁶ Ω m² in the ab plane and 111 along c, with a harmonic mean of 17.6."]}, "run_times": {"this_property": ["r²SCAN+rVV10 single point with band energies, 2 runs (6 atoms, 405 k-points): 13 s (bands at 48 k-points) and 17 s (bands at 108 k-points) on 4 vCPUs (AMD EPYC).", "r²SCAN+rVV10 single point with band energies, 5 runs (6 atoms, 405 k-points): from 8 s (bands at 320 k-points) to 13 s (bands at 728 k-points) on 16 vCPUs (AMD EPYC), summing to 53 s.", "BoltzTraP2, band interpolation and Boltzmann transport, 4 runs (6 atoms, 4 bands): from 6 s (48 irreducible k-points) to 12 s (728 irreducible k-points) on 4 vCPUs (AMD EPYC), summing to 31 s.", "Together these used 18 vCPU-minutes."]}}